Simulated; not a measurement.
{"formula": "CoAs2", "space_group": "P2_1/c", "property": "Seebeck coefficient against doping and temperature", "of": {"carriers": "holes"}, "method": {"name": "Boltzmann equation at a constant relaxation time, on r²SCAN's bands with spin–orbit coupling", "program": "The DFT code and BoltzTraP2 26.3.1", "known_error": "In our tests on 18 doped crystals with gaps under 1 eV in r²SCAN, it missed 76 measured coefficients by 24 μV/K in the median, and nine in ten by under 100."}, "notes": ["BoltzTraP2 interpolated the bands from 584 k-points that symmetry leaves distinct, and misses further points near the edges by about 1 meV.", "Each mass is that of one parabolic band with as many holes and the same conductivity or Seebeck coefficient. Those are of the holes alone, and count the undoped crystal's own among them.", "The values without an axis are for grains of all orientations side by side. In so low a symmetry the axes are the conductivity's principal ones, which are found anew at each doping and temperature.", "While one sign of carrier conducts, the coefficient depends on how the relaxation time changes with energy, and not on its length. The second set of values has scattering in proportion to the density of states, which in doped crystals missed measurements by more, nearly always falling short, and sometimes had the wrong sign.", "Doping only moves the Fermi level in the static crystal's bands, which is crude at 10²¹ per cm³. Phonon drag and polarons are left out, and whether the crystal can be so doped or so heated isn't calculated."], "caution": "Some of these results are doubtful; see the notes after them.", "values": {"net_doping_per_cm3": [1e+18, 1e+19, 1e+20, 1e+21], "seebeck_coefficient_microvolt_per_K": {"300 K": [400, 315, 144, 41], "600 K": [9, 91, 205, 85], "900 K": [-32, -16, 107, 121]}, "seebeck_coefficient_with_scattering_by_density_of_states_microvolt_per_K": {"300 K": [382, 234, 95, -4], "600 K": [186, 206, 156, 12], "900 K": [111, 116, 138, 39]}, "seebeck_coefficient_by_axis_microvolt_per_K": {"best conducting": {"300 K": [404, 312, 143, 30], "600 K": [-22, 65, 196, 67], "900 K": [-79, -63, 68, 100]}, "second": {"300 K": [453, 317, 144, 39], "600 K": [141, 196, 212, 86], "900 K": [-37, -21, 170, 126]}, "third": {"300 K": [314, 320, 149, 63], "600 K": [-60, 30, 218, 114], "900 K": [78, 91, 115, 150]}}, "conductivity_over_relaxation_time_1e18_per_ohm_m_s": {"300 K": [0.062, 0.49, 4.5, 30], "600 K": [1.2, 1.3, 4.0, 28], "900 K": [4.7, 4.8, 5.6, 25]}, "conductivity_over_relaxation_time_by_axis_1e18_per_ohm_m_s": {"best conducting": {"300 K": [0.095, 0.76, 6.9, 41], "600 K": [1.9, 2.0, 6.0, 37], "900 K": [7.4, 7.4, 8.3, 32]}, "second": {"300 K": [0.054, 0.45, 4.1, 27], "600 K": [0.86, 1.0, 3.7, 25], "900 K": [3.4, 3.4, 4.6, 23]}, "third": {"300 K": [0.037, 0.27, 2.5, 22], "600 K": [0.85, 0.87, 2.4, 22], "900 K": [3.3, 3.4, 4.0, 20]}}, "undoped_seebeck_coefficient_microvolt_per_K": {"300 K": 81, "600 K": -1, "900 K": -34}, "undoped_seebeck_coefficient_with_scattering_by_density_of_states_microvolt_per_K": {"300 K": 298, "600 K": 183, "900 K": 110}, "undoped_seebeck_coefficient_by_axis_microvolt_per_K": {"best conducting": {"300 K": 84, "600 K": -32, "900 K": -81}, "second": {"300 K": -116, "600 K": -70, "900 K": -39}, "third": {"300 K": 288, "600 K": 134, "900 K": 77}}, "undoped_conductivity_over_relaxation_time_1e18_per_ohm_m_s": {"300 K": 0.034, "600 K": 1.2, "900 K": 4.7}, "undoped_conductivity_over_relaxation_time_by_axis_1e18_per_ohm_m_s": {"best conducting": {"300 K": 0.051, "600 K": 1.8, "900 K": 7.4}, "second": {"300 K": 0.027, "600 K": 0.85, "900 K": 3.4}, "third": {"300 K": 0.025, "600 K": 0.85, "900 K": 3.3}}, "undoped_carriers_of_each_sign_per_cm3": {"300 K": 4.2e+17, "600 K": 1.7e+19, "900 K": 7.6e+19}, "fermi_level_below_the_valence_band_top_eV": {"300 K": [-0.08, -0.02, 0.06, 0.25], "600 K": [-0.09, -0.07, 0.02, 0.23], "900 K": [-0.07, -0.07, -0.02, 0.2]}, "conductivity_mass_in_electron_masses": {"300 K": [0.56, 0.57, 0.63, 0.94], "600 K": [0.69, 0.69, 0.72, 1.0], "900 K": [0.85, 0.85, 0.87, 1.1]}, "seebeck_mass_in_electron_masses": {"300 K": [1.1, 1.2, 1.2, 1.4], "600 K": [1.2, 1.2, 1.2, 1.5], "900 K": [1.3, 1.4, 1.4, 1.6]}, "highest_power_factor_over_relaxation_time_1e10_W_per_m_K2_s": {"300 K": 9.4, "600 K": 21, "900 K": 37}, "doping_at_that_power_factor_per_cm3": {"300 K": 1e+20, "600 K": 3e+20, "900 K": 1e+21}, "seebeck_coefficient_at_that_power_factor_microvolt_per_K": {"300 K": 147, "600 K": 142, "900 K": 121}, "gap_of_these_bands_eV": 0.24}, "structure": {"cell": {"a": 5.886, "b": 5.847, "c": 5.937, "beta": 115.78}, "sites": [["Co", "4e", 0.2286, 0.0012, 0.2157], ["As", "4e", 0.1571, 0.1344, 0.8259], ["As", "4e", 0.3459, 0.6324, 0.1335]], "relaxed_in": "r²SCAN", "starting_structure": "a measured one from the Crystallography Open Database"}, "ground_state": {"method": "r²SCAN", "program": "dft", "energy_above_hull_meV_per_atom": 0, "magnetic_order": "none"}, "notes_on_the_results": {"notes": ["The undoped crystal's own electrons and holes change the coefficient by 10 μV/K or more up to 10¹⁸ per cm³ at 300 K, up to 10²⁰ at 600 K and up to 10²⁰ at 900 K, and the second set's often at heavier doping and lower temperature too. Those values, of which some even have their sign reversed, hang on the gap, and on giving electrons and holes the same relaxation time. r²SCAN usually makes a gap too narrow. HSE06 gives these bands a gap of 0.28 eV.", "The bands have a gap of 0.24 eV, against a gap of 0.24 eV without spin–orbit coupling.", "Within 0.3 eV of their top, the valence bands have maxima at a point near k = (0.19, 0, 0.31) (2 valleys) and at a point near k = (0.29, 0, −0.42) (2 valleys, 0.27 eV lower). Here k is in the reciprocal axes of the conventional cell. Valleys with a barrier of under 15 meV between them count as one.", "The undoped values hang on the gap, and the coefficient above all on the assumption that electrons and holes have the same relaxation time. At 600 and 900 K the two sets disagree even in its sign, so the bands alone don't settle it.", "The highest power factor is sought among the dopings of 10¹⁷ to 10²¹ per cm³ that give the coefficient the carriers' own sign, and leave the Fermi level within 0.5 eV of the gap. At 900 K it is still rising at one of those limits.", "The remaining notes are on the crystal's structure and ground state.", "In r²SCAN, a gap as narrow as this crystal's is often half the real one, or less."]}, "run_times": {"this_property": ["r²SCAN+SOC single point with band energies, 5 runs (12 atoms, 5×5×5 k-mesh): from 33 s (bands at 65 k-points) to 56 s (bands at 133 k-points) on 16 vCPUs (AMD EPYC), summing to 4.1 min.", "BoltzTraP2, band interpolation and Boltzmann transport (12 atoms, 12 bands, 584 irreducible k-points): 9 s on 4 vCPUs (AMD EPYC).", "BoltzTraP2, band interpolation and search for valleys (12 atoms, 12 bands, 584 irreducible k-points): 5 s on 4 vCPUs (AMD EPYC).", "Together these used 67 vCPU-minutes."]}}